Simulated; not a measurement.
{"material": "amorphous SiO₂/largely crystalline HfO₂ with an oxide layer of 75% Mg and 25% Ge", "family": "dipole layers between amorphous silica and largely crystalline hafnia", "design": {"dopant": "Ge", "codopant": "Mg", "share": 75}, "added_cations_1e14_per_cm2": {"Ge": 1.81, "Mg": 5.44}, "method": "Learned potentials made this structure. NEP89 quenched the two films, and PET-MAD relaxed them, and then, with every mass set to 25 u, melted the middle of the stack at 5000 K, held it at 3200 K for 4.5 ps, cooled it to 1400 K in 9 ps and then to 100 K, and relaxed it. r²SCAN at 500 eV (PAW, Γ point, dipole correction) then relaxed it for up to 12 steps, towards 0.12 eV/Å. Atoms tagged 0 stayed where the potentials put them, and those tagged 2 moved as one body. The undoped stacks' and crystalline oxides' values were calculated beforehand in the DFT code, with the same PAW files. A threshold shift is the vacuum step of a blank, which is the same stack with a layer of HfO₂, less this stack's.", "check_against_measurements": "This method missed its check: for six elements, differences between mean shifts were 0.32 V off, where 0.25 was allowed and predicting no change gives 0.44. That supports a large change's direction, and not its size. The other quantities are unchecked. No measured shift was compared for Ge.", "limits": "There is no silicon channel, gate metal or fixed charge, and the layer was put at the interface by hand. The potentials have no explicit long-range electrostatics. PET-MAD's energies favour large dipoles more than r²SCAN's do, so it probably exaggerates differences between layers. The slab's free faces can set its gap. The melt's height is fixed by an assumed volume for each oxide, which the added thickness mostly repeats.", "note": "This is one small glass. Its step scatters from glass to glass by 0.6 to 1.2 V, depending on the layer, so only the mean of many is a prediction. A state's shares are as the DFT code divides it among the atoms, and another division would give other shares.", "zero_of_the_shifts": "The blank only adds HfO₂ to HfO₂, which should shift nothing, yet its vacuum step lies 0.26 ± 0.05 V from that of the stack with no layer, for an unknown cause. So the zero of these shifts is unsure by about that much, and those from the blank were mostly more negative than the measured ones.", "threshold_shift_of_all_cells_V": {"mean": -0.305, "standard_error": 0.086, "cells": 127, "mean_from_the_stack_with_no_layer": -0.042}, "r2SCAN": {"vacuum_step_hafnia_less_silica_eV": -1.78, "slab_gap_eV": 3.627, "highest_filled_state_shares": {"O": 0.95, "Si": 0.03, "Hf": 0.0, "Mg": 0.01, "Ge": 0.0}, "lowest_empty_state_shares": {"O": 0.39, "Si": 0.0, "Hf": 0.6, "Mg": 0.0, "Ge": 0.0}, "threshold_shift_V": 0.161, "largest_force_left_eV_per_angstrom": 0.332, "dopants": {"Ge": {"effective_coordination_number": 4.31, "oxygen_bond_angstrom": 1.784, "share_of_its_oxygens_on_Si": 0.25, "share_of_its_oxygens_on_Hf": 0.62}, "Mg": {"effective_coordination_number": 4.2, "oxygen_bond_angstrom": 1.964, "share_of_its_oxygens_on_Si": 0.55, "share_of_its_oxygens_on_Hf": 0.55}}, "Si_O_Si_bridges": 41, "oxygens_on_one_Si": 14, "O_O_bonds": 0}, "structure_from_the_learned_potentials": {"cell_angstrom": [10.5, 10.5, 29.0], "elements": "O O O O O O Si Si O Si Si O Si Si O O O Si O O O O O Si O Si O O O O O O Si O O Si Si Si O Si O O O O Si O O O Si O O Si Si Si O Si O O O Si O Si O O O Si O O O Si O O O Hf O Hf O O Hf O O O O O Hf Hf O O O O O O Hf O Hf O O O O Hf O O O O O O Hf Hf Hf Hf O O Hf O O O Hf Hf O O O Hf O O O Hf Hf Hf O Hf O O O Hf Hf O O Hf O O O O O Hf Mg O O Ge O O Mg Mg O Mg O Mg O Mg O Ge O O", "tags": "010010110101110000001111100001100101110110010101000011100010001111111111211221122212122212112112111122211112121122222122212122222121121112112111111111111111111111", "positions_angstrom": [[6.141, 8.973, 7.684], [6.675, 2.147, 13.145], [9.391, 1.949, 9.444], [10.166, 5.298, 6.638], [0.723, 7.789, 10.333], [6.963, 2.756, 8.797], [8.328, 3.188, 9.561], [0.49, 10.18, 13.453], [1.742, 6.793, 5.866], [4.548, 0.05, 10.667], [8.683, 5.002, 7.244], [8.465, 0.657, 11.481], [7.155, 1.678, 11.652], [9.307, 3.498, 15.863], [5.403, 3.307, 6.839], [3.148, 7.397, 8.043], [1.824, 9.548, 8.367], [3.17, 6.574, 6.638], [3.683, 3.306, 8.817], [4.172, 9.455, 9.433], [4.337, 9.906, 12.073], [5.958, 0.933, 10.852], [8.722, 7.401, 11.294], [3.578, 2.863, 10.386], [4.329, 6.222, 11.137], [0.199, 6.823, 6.388], [8.494, 9.266, 6.96], [4.538, 7.1, 5.91], [6.724, 8.22, 5.389], [2.09, 2.815, 14.043], [1.018, 0.988, 12.627], [7.877, 6.436, 7.023], [0.592, 8.653, 8.954], [2.301, 3.145, 11.383], [10.077, 9.801, 9.438], [9.011, 0.424, 9.941], [10.265, 7.801, 11.658], [4.748, 6.774, 12.609], [7.638, 0.006, 9.198], [7.46, 6.563, 11.864], [3.581, 7.582, 13.295], [3.407, 5.007, 6.89], [8.854, 4.558, 8.818], [0.336, 6.708, 12.705], [5.357, 8.448, 6.327], [7.93, 5.493, 12.972], [4.016, 9.436, 6.669], [10.477, 3.446, 12.656], [8.147, 7.855, 6.178], [7.968, 3.675, 6.559], [6.979, 1.038, 6.851], [7.304, 10.127, 7.672], [1.838, 3.691, 15.35], [5.328, 5.218, 10.339], [8.695, 2.202, 15.159], [4.506, 4.257, 7.805], [0.11, 7.644, 7.79], [5.345, 5.358, 8.719], [6.227, 7.477, 12.423], [3.329, 9.028, 8.118], [9.567, 7.525, 5.41], [6.842, 2.643, 7.187], [7.766, 3.122, 11.086], [9.985, 0.041, 14.718], [3.546, 1.272, 10.308], [8.85, 0.615, 15.695], [4.878, 3.743, 10.933], [8.629, 3.614, 17.33], [6.838, 5.662, 10.668], [1.304, 2.603, 12.583], [10.212, 9.248, 12.374], [5.682, 7.973, 15.464], [10.423, 3.598, 23.609], [3.511, 9.154, 18.374], [10.46, 10.482, 19.908], [10.421, 10.288, 22.084], [5.172, 9.17, 21.797], [6.917, 5.662, 19.808], [5.054, 6.443, 19.45], [5.171, 6.448, 21.597], [5.172, 3.918, 21.787], [6.92, 3.599, 23.607], [7.074, 2.259, 18.944], [8.671, 9.173, 21.791], [5.434, 1.145, 19.496], [6.921, 5.037, 22.078], [10.424, 6.404, 23.549], [10.419, 1.155, 23.561], [5.776, 2.237, 16.131], [1.67, 9.168, 21.792], [10.451, 5.23, 19.972], [4.597, 2.625, 18.403], [1.671, 7.696, 23.181], [3.433, 0.143, 19.935], [5.102, 6.163, 15.644], [8.672, 3.923, 21.795], [0.418, 3.287, 16.243], [10.45, 7.805, 19.811], [9.467, 5.959, 17.739], [6.787, 8.821, 16.838], [5.179, 1.197, 21.6], [8.671, 6.45, 21.595], [3.418, 8.844, 23.611], [4.244, 0.365, 15.011], [5.108, 10.49, 17.781], [8.115, 7.655, 15.814], [6.385, 3.582, 17.409], [1.671, 2.449, 23.186], [8.761, 6.865, 19.478], [5.171, 7.697, 23.184], [1.651, 5.444, 17.888], [1.702, 5.267, 15.093], [10.424, 5.035, 22.078], [3.422, 6.401, 23.553], [1.676, 6.445, 21.595], [10.42, 8.845, 23.608], [3.421, 10.282, 22.083], [3.924, 1.416, 16.603], [6.921, 6.405, 23.552], [6.922, 8.846, 23.61], [8.672, 1.203, 21.6], [1.525, 1.172, 19.446], [1.673, 3.916, 21.791], [7.816, 8.228, 18.466], [3.423, 3.596, 23.608], [3.422, 5.034, 22.078], [8.671, 7.7, 23.18], [5.173, 2.451, 23.182], [3.424, 1.154, 23.552], [8.703, 0.905, 19.285], [1.668, 1.196, 21.603], [6.984, 10.43, 19.977], [3.395, 7.864, 19.905], [6.922, 10.288, 22.085], [0.023, 4.0, 18.431], [2.401, 0.418, 17.688], [5.059, 5.511, 13.689], [8.672, 2.45, 23.186], [5.164, 7.94, 18.06], [7.386, 10.394, 15.534], [6.926, 1.156, 23.56], [10.008, 2.401, 19.433], [9.076, 0.564, 17.313], [1.604, 6.818, 19.584], [9.817, 5.11, 13.08], [6.591, 4.716, 15.707], [0.369, 7.295, 15.697], [9.322, 6.53, 16.08], [9.316, 4.966, 15.123], [1.692, 9.298, 14.044], [1.757, 7.28, 13.898], [3.286, 4.125, 18.268], [3.03, 3.29, 16.366], [6.634, 4.169, 13.687], [1.919, 7.988, 17.831], [3.59, 9.526, 13.713], [3.439, 5.274, 19.919], [6.051, 1.01, 14.567], [1.784, 3.028, 18.846], [1.771, 6.627, 16.558], [3.297, 7.007, 15.903], [5.0, 5.207, 17.683]]}, "structure_after_r2SCAN": {"cell_angstrom": [10.5, 10.5, 29.0], "elements": "O O O O O O Si Si O Si Si O Si Si O O O Si O O O O O Si O Si O O O O O O Si O O Si Si Si O Si O O O O Si O O O Si O O Si Si Si O Si O O O Si O Si O O O Si O O O Si O O O Hf O Hf O O Hf O O O O O Hf Hf O O O O O O Hf O Hf O O O O Hf O O O O O O Hf Hf Hf Hf O O Hf O O O Hf Hf O O O Hf O O O Hf Hf Hf O Hf O O O Hf Hf O O Hf O O O O O Hf Mg O O Ge O O Mg Mg O Mg O Mg O Mg O Ge O O", "tags": "010010110101110000001111100001100101110110010101000011100010001111111111211221122212122212112112111122211112121122222122212122222121121112112111111111111111111111", "positions_angstrom": [[6.141, 8.973, 7.684], [6.95, 1.945, 13.187], [9.391, 1.949, 9.444], [10.166, 5.298, 6.638], [0.878, 7.801, 10.305], [6.963, 2.756, 8.797], [8.328, 3.183, 9.555], [0.92, 10.111, 13.346], [1.742, 6.793, 5.866], [4.627, -0.004, 10.666], [8.683, 5.002, 7.244], [8.56, 0.571, 11.468], [7.257, 1.576, 11.642], [10.069, 3.381, 15.808], [5.403, 3.307, 6.839], [3.148, 7.397, 8.043], [1.824, 9.548, 8.367], [3.17, 6.574, 6.638], [3.683, 3.306, 8.817], [4.172, 9.455, 9.433], [4.542, 9.679, 11.988], [6.025, 0.907, 10.858], [8.982, 7.308, 11.301], [3.678, 2.86, 10.383], [4.581, 6.163, 11.347], [0.199, 6.823, 6.388], [8.494, 9.266, 6.96], [4.538, 7.1, 5.91], [6.724, 8.22, 5.389], [2.759, 2.618, 13.954], [1.337, 0.953, 12.529], [7.877, 6.436, 7.023], [0.592, 8.653, 8.954], [2.416, 3.207, 11.376], [10.077, 9.801, 9.438], [9.03, 0.414, 9.911], [10.5, 7.761, 11.674], [5.17, 6.57, 12.82], [7.638, 0.006, 9.198], [7.764, 6.404, 11.854], [4.1, 7.375, 13.682], [3.407, 5.007, 6.89], [8.854, 4.558, 8.818], [0.67, 6.67, 12.678], [5.357, 8.448, 6.327], [8.342, 5.283, 12.859], [4.016, 9.436, 6.669], [10.918, 3.353, 13.141], [8.147, 7.855, 6.178], [7.968, 3.675, 6.559], [6.979, 1.038, 6.851], [7.304, 10.127, 7.672], [2.714, 3.411, 15.346], [5.465, 5.203, 10.355], [9.36, 2.031, 15.267], [4.506, 4.257, 7.805], [0.11, 7.644, 7.79], [5.345, 5.358, 8.719], [6.609, 7.317, 12.557], [3.329, 9.028, 8.118], [9.567, 7.525, 5.41], [6.842, 2.643, 7.187], [7.817, 3.059, 11.104], [10.676, -0.053, 14.759], [3.64, 1.263, 10.412], [9.494, 0.412, 15.715], [5.009, 3.708, 10.881], [9.486, 3.431, 17.34], [7.004, 5.605, 10.648], [1.686, 2.534, 12.685], [10.451, 9.208, 12.394], [6.964, 7.304, 15.714], [11.366, 3.164, 23.631], [4.425, 8.607, 18.309], [11.373, 10.076, 19.926], [11.364, 9.854, 22.106], [6.115, 8.736, 21.819], [7.876, 5.257, 19.846], [6.006, 6.007, 19.496], [6.114, 6.014, 21.62], [6.115, 3.484, 21.81], [7.863, 3.165, 23.629], [7.957, 1.818, 18.927], [9.614, 8.74, 21.813], [6.316, 0.678, 19.499], [7.864, 4.603, 22.1], [11.367, 5.97, 23.571], [11.362, 0.721, 23.583], [6.567, 1.81, 16.186], [2.614, 8.734, 21.814], [11.378, 4.789, 19.972], [5.455, 2.184, 18.462], [2.614, 7.262, 23.203], [4.369, -0.346, 19.938], [5.961, 5.723, 15.754], [9.616, 3.489, 21.817], [1.211, 3.179, 16.142], [11.365, 7.378, 20.022], [10.517, 5.739, 17.762], [7.782, 8.543, 16.975], [6.122, 0.763, 21.622], [9.615, 6.017, 21.617], [4.362, 8.41, 23.633], [4.946, -0.028, 15.05], [6.013, 10.058, 17.761], [9.426, 7.84, 15.938], [7.273, 3.133, 17.41], [2.615, 2.015, 23.208], [9.708, 6.485, 19.528], [6.114, 7.264, 23.206], [2.621, 5.05, 17.894], [2.994, 5.002, 15.228], [11.367, 4.601, 22.1], [4.365, 5.968, 23.575], [2.619, 6.012, 21.617], [11.363, 8.412, 23.63], [4.364, 9.849, 22.105], [4.738, 0.992, 16.686], [7.864, 5.971, 23.574], [7.865, 8.413, 23.632], [9.616, 0.769, 21.622], [2.444, 0.728, 19.455], [2.616, 3.482, 21.813], [8.851, 7.916, 18.555], [4.366, 3.162, 23.63], [4.366, 4.6, 22.1], [9.614, 7.267, 23.202], [6.116, 2.017, 23.204], [4.367, 0.72, 23.574], [9.594, 0.48, 19.31], [2.611, 0.762, 21.625], [7.887, 10.014, 20.01], [4.307, 7.376, 19.862], [7.865, 9.855, 22.107], [0.941, 3.614, 18.392], [3.276, -0.052, 17.728], [5.609, 5.259, 13.769], [9.615, 2.016, 23.208], [6.266, 7.6, 18.284], [8.092, 10.119, 15.479], [7.869, 0.722, 23.582], [10.894, 1.974, 19.319], [9.725, 0.175, 17.314], [2.48, 6.392, 19.61], [10.213, 5.061, 13.136], [7.357, 4.243, 15.633], [1.445, 6.923, 15.617], [10.321, 6.442, 16.169], [10.032, 4.92, 15.17], [2.171, 9.212, 13.761], [2.165, 7.271, 13.752], [4.182, 3.699, 18.324], [3.818, 2.796, 16.354], [7.156, 3.887, 13.614], [2.618, 7.649, 17.949], [4.081, 9.376, 13.732], [4.386, 4.812, 19.967], [6.724, 0.661, 14.58], [2.67, 2.586, 18.82], [2.805, 6.305, 16.598], [4.43, 6.93, 16.494], [5.923, 4.761, 17.722]]}, "run_times": ["melt and quench of 2 cells with the learned potential PET-MAD, 64 runs (162 atoms): 1,965 to 5,062 s each on 4 vCPUs (AMD EPYC, Intel Xeon).", "r²SCAN relaxation, 128 runs (162 atoms): 95 to 1,274 s each on 16 vCPUs (AMD EPYC, Intel Xeon).", "HSE06 single point, 3 runs (162 atoms): 422 to 584 s each on 16 vCPUs (AMD EPYC)."]}